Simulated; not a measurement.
{"material": "amorphous SiO₂/largely crystalline HfO₂ with an oxide layer of 75% Ba and 25% Ti", "family": "dipole layers between amorphous silica and largely crystalline hafnia", "design": {"dopant": "Ba", "codopant": "Ti", "share": 25}, "added_cations_1e14_per_cm2": {"Ba": 5.44, "Ti": 1.81}, "method": "Learned potentials made this structure. NEP89 quenched the two films, and PET-MAD relaxed them, and then, with every mass set to 25 u, melted the middle of the stack at 5000 K, held it at 3200 K for 4.5 ps, cooled it to 1400 K in 9 ps and then to 100 K, and relaxed it. r²SCAN at 500 eV (PAW, Γ point, dipole correction) then relaxed it for up to 12 steps, towards 0.12 eV/Å. Atoms tagged 0 stayed where the potentials put them, and those tagged 2 moved as one body. The undoped stacks' and crystalline oxides' values were calculated beforehand in the DFT code, with the same PAW files. A threshold shift is the vacuum step of a blank, which is the same stack with a layer of HfO₂, less this stack's.", "check_against_measurements": "This method missed its check: for six elements, differences between mean shifts were 0.32 V off, where 0.25 was allowed and predicting no change gives 0.44. That supports a large change's direction, and not its size. The other quantities are unchecked. No measured shift was compared for Ba. Measured with Ti alone, in other stacks: about +0.25 V for 1 nm of its oxide (Maeng et al., Applied Physics Letters 96, 082905, 2010).", "limits": "There is no silicon channel, gate metal or fixed charge, and the layer was put at the interface by hand. The potentials have no explicit long-range electrostatics. PET-MAD's energies favour large dipoles more than r²SCAN's do, so it probably exaggerates differences between layers. The slab's free faces can set its gap. The melt's height is fixed by an assumed volume for each oxide, which the added thickness mostly repeats.", "note": "This is one small glass. Its step scatters from glass to glass by 0.6 to 1.2 V, depending on the layer, so only the mean of many is a prediction. A state's shares are as the DFT code divides it among the atoms, and another division would give other shares.", "zero_of_the_shifts": "The blank only adds HfO₂ to HfO₂, which should shift nothing, yet its vacuum step lies 0.26 ± 0.05 V from that of the stack with no layer, for an unknown cause. So the zero of these shifts is unsure by about that much, and those from the blank were mostly more negative than the measured ones.", "threshold_shift_of_all_cells_V": {"mean": -1.033, "standard_error": 0.081, "cells": 127, "mean_from_the_stack_with_no_layer": -0.768}, "r2SCAN": {"vacuum_step_hafnia_less_silica_eV": 0.359, "slab_gap_eV": 3.709, "highest_filled_state_shares": {"O": 0.95, "Si": 0.0, "Hf": 0.04, "Ba": 0.0, "Ti": 0.0}, "lowest_empty_state_shares": {"O": 0.49, "Si": 0.09, "Hf": 0.01, "Ba": 0.16, "Ti": 0.25}, "threshold_shift_V": -1.985, "largest_force_left_eV_per_angstrom": 0.145, "dopants": {"Ba": {"effective_coordination_number": 5.73, "oxygen_bond_angstrom": 2.715, "share_of_its_oxygens_on_Si": 0.59, "share_of_its_oxygens_on_Hf": 0.44}, "Ti": {"effective_coordination_number": 3.88, "oxygen_bond_angstrom": 1.82, "share_of_its_oxygens_on_Si": 0.12, "share_of_its_oxygens_on_Hf": 0.75}}, "Si_O_Si_bridges": 41, "oxygens_on_one_Si": 14, "O_O_bonds": 0}, "structure_from_the_learned_potentials": {"cell_angstrom": [10.5, 10.5, 30.0], "elements": "O Si O O O O O O O O O O O Si Si Si O O Si Si O O O O Si Si O Si Si O Si O Si O O O O Si O Si Si O O O Si O O O O O Si O O O O O O O Si O Si O Si O O Si Si Si Si O O O O Hf O O O Hf O O O Hf O O Hf O O Hf Hf O O Hf O O O O Hf O O O O Hf Hf O Hf O Hf Hf O Hf O O O Hf O O Hf O O Hf O O O Hf Hf O Hf O O O O Hf Hf O O Hf O O O O O Hf O O Ba O O Ba O Ba Ti Ti O Ba O Ba Ba O O O O O", "tags": "100110001110111100110010000011100110110001111101011010011110000111001100121121222111221122211111122121222221211212221121221121112212211221112221111111111111111111", "positions_angstrom": [[7.127, 0.424, 16.942], [8.002, 7.991, 6.314], [7.133, 3.147, 7.684], [8.007, 6.52, 9.738], [1.345, 6.177, 11.062], [8.863, 3.274, 5.777], [6.727, 7.056, 5.927], [1.797, 2.548, 8.763], [0.317, 7.361, 13.193], [0.491, 10.055, 13.972], [3.354, 7.728, 10.203], [3.029, 1.208, 6.849], [9.284, 0.07, 12.088], [5.676, 0.906, 17.407], [9.785, 3.306, 12.129], [6.191, 7.285, 16.191], [7.755, 9.486, 5.652], [6.931, 1.698, 5.428], [5.084, 4.89, 11.624], [1.205, 8.799, 13.132], [6.109, 5.636, 8.06], [7.339, 0.576, 7.788], [0.025, 3.087, 10.68], [2.779, 5.827, 8.665], [5.842, 5.8, 6.472], [6.678, 1.872, 8.555], [9.803, 2.257, 8.232], [6.895, 0.259, 6.229], [4.472, 8.853, 9.783], [1.052, 9.302, 11.568], [0.941, 5.88, 12.648], [10.271, 7.116, 8.445], [10.006, 3.238, 6.914], [8.788, 0.803, 14.705], [5.614, 3.482, 10.976], [5.298, 10.439, 6.231], [5.946, 6.03, 10.867], [6.767, 2.415, 11.555], [10.113, 4.796, 7.36], [2.876, 5.554, 7.065], [8.895, 7.682, 9.103], [7.159, 1.776, 10.08], [8.15, 3.187, 12.053], [5.954, 1.514, 12.562], [10.21, 9.927, 10.911], [10.416, 2.159, 13.104], [8.03, 8.326, 7.898], [3.592, 5.067, 11.023], [1.516, 6.285, 6.48], [8.282, 3.202, 16.408], [9.84, 0.656, 13.54], [4.183, 9.732, 8.397], [4.812, 1.508, 16.226], [0.881, 2.665, 6.265], [4.234, 6.1, 6.342], [9.296, 8.822, 10.174], [7.281, 7.939, 17.178], [4.623, 9.866, 10.989], [2.743, 6.234, 10.237], [3.01, 3.944, 6.872], [10.464, 6.344, 7.021], [6.355, 4.455, 5.657], [4.367, 0.51, 7.435], [10.093, 4.854, 12.559], [0.338, 0.576, 9.924], [6.4, 6.526, 9.404], [2.219, 2.569, 7.184], [7.271, 3.165, 6.072], [0.334, 2.114, 9.44], [5.778, 7.998, 9.282], [9.401, 7.14, 6.015], [5.075, 1.674, 8.337], [0.4, 9.997, 20.639], [9.168, 10.113, 24.144], [5.17, 10.163, 18.322], [1.949, 9.958, 18.682], [5.668, 8.65, 22.751], [9.246, 5.864, 20.431], [2.168, 0.872, 22.564], [2.169, 3.398, 22.753], [7.419, 0.906, 24.52], [7.56, 8.476, 19.083], [0.437, 7.348, 20.925], [2.202, 7.333, 18.821], [7.417, 7.531, 23.041], [3.916, 6.157, 24.512], [5.573, 7.66, 19.187], [3.983, 3.37, 19.008], [2.169, 10.115, 24.146], [3.919, 8.965, 24.572], [9.166, 0.867, 22.562], [5.442, 0.528, 20.471], [7.427, 2.038, 20.929], [5.788, 4.566, 18.927], [2.455, 2.044, 18.932], [7.447, 7.266, 20.836], [7.39, 3.37, 19.406], [3.918, 0.907, 24.516], [2.168, 8.648, 22.754], [3.805, 9.926, 20.426], [5.669, 6.124, 22.559], [2.165, 6.114, 20.487], [3.918, 2.282, 23.045], [9.168, 3.393, 22.756], [5.668, 4.866, 24.141], [7.415, 3.717, 24.571], [3.917, 7.533, 23.043], [8.86, 1.302, 16.683], [7.417, 8.965, 24.568], [3.872, 8.577, 18.387], [4.042, 2.035, 20.91], [0.42, 3.714, 24.571], [7.516, 4.753, 20.825], [5.669, 10.116, 24.144], [9.17, 8.644, 22.753], [0.416, 6.155, 24.521], [9.189, 0.73, 20.379], [3.911, 7.182, 21.007], [9.172, 6.116, 22.56], [2.105, 0.757, 20.421], [2.162, 6.121, 22.562], [3.919, 3.716, 24.571], [0.5, 8.682, 16.993], [0.352, 8.59, 19.185], [0.418, 7.528, 23.046], [3.149, 9.39, 16.52], [5.615, 6.065, 20.436], [9.205, 9.841, 18.775], [0.419, 8.964, 24.572], [7.418, 6.158, 24.512], [5.743, 1.99, 18.731], [2.168, 4.865, 24.144], [7.417, 2.28, 23.046], [8.702, 4.772, 18.586], [3.175, 4.244, 17.456], [0.419, 2.279, 23.045], [5.668, 3.399, 22.75], [9.255, 7.291, 19.003], [6.797, 5.711, 15.938], [0.363, 1.963, 20.884], [5.671, 0.873, 22.564], [9.168, 4.864, 24.145], [0.416, 0.904, 24.516], [8.88, 1.996, 18.749], [7.696, 6.393, 13.304], [4.66, 7.29, 16.784], [0.537, 4.93, 20.135], [2.02, 6.769, 15.812], [9.858, 5.541, 16.051], [4.863, 9.93, 14.217], [1.504, 10.113, 16.883], [8.401, 5.018, 16.745], [7.233, 10.059, 20.36], [0.658, 3.506, 17.975], [2.647, 8.584, 13.705], [3.659, 1.55, 10.951], [4.74, 3.973, 15.426], [2.016, 5.331, 13.649], [0.39, 1.116, 16.673], [5.422, 4.979, 13.158], [3.688, 4.784, 20.353], [6.269, 7.93, 14.703]]}, "structure_after_r2SCAN": {"cell_angstrom": [10.5, 10.5, 30.0], "elements": "O Si O O O O O O O O O O O Si Si Si O O Si Si O O O O Si Si O Si Si O Si O Si O O O O Si O Si Si O O O Si O O O O O Si O O O O O O O Si O Si O Si O O Si Si Si Si O O O O Hf O O O Hf O O O Hf O O Hf O O Hf Hf O O Hf O O O O Hf O O O O Hf Hf O Hf O Hf Hf O Hf O O O Hf O O Hf O O Hf O O O Hf Hf O Hf O O O O Hf Hf O O Hf O O O O O Hf O O Ba O O Ba O Ba Ti Ti O Ba O Ba Ba O O O O O", "tags": "100110001110111100110010000011100110110001111101011010011110000111001100121121222111221122211111122121222221211212221121221121112212211221112221111111111111111111", "positions_angstrom": [[6.505, 0.741, 16.308], [8.002, 7.991, 6.314], [7.133, 3.147, 7.684], [8.006, 6.508, 9.71], [1.361, 6.171, 11.031], [8.863, 3.274, 5.777], [6.727, 7.056, 5.927], [1.797, 2.548, 8.763], [0.314, 7.349, 13.121], [0.488, 10.058, 13.902], [3.39, 7.715, 10.191], [3.029, 1.208, 6.849], [9.323, 0.14, 11.982], [5.13, 1.137, 17.027], [9.762, 3.275, 12.145], [5.75, 7.299, 15.862], [7.755, 9.486, 5.652], [6.931, 1.698, 5.428], [5.123, 4.863, 11.528], [1.202, 8.788, 13.043], [6.109, 5.636, 8.06], [7.339, 0.576, 7.788], [0.044, 2.957, 10.728], [2.779, 5.827, 8.665], [5.842, 5.8, 6.472], [6.678, 1.872, 8.555], [9.803, 2.257, 8.232], [6.895, 0.259, 6.229], [4.49, 8.858, 9.784], [1.046, 9.288, 11.489], [0.925, 5.859, 12.601], [10.271, 7.116, 8.445], [10.006, 3.238, 6.914], [8.587, 0.543, 14.542], [5.678, 3.514, 10.775], [5.298, 10.439, 6.231], [5.908, 6.084, 10.833], [6.764, 2.449, 11.484], [10.113, 4.796, 7.36], [2.876, 5.554, 7.065], [8.895, 7.682, 9.103], [7.205, 1.741, 10.055], [8.138, 3.194, 12.003], [5.868, 1.581, 12.443], [10.22, 9.93, 10.841], [10.301, 2.17, 13.213], [8.03, 8.326, 7.898], [3.601, 5.034, 10.993], [1.516, 6.285, 6.48], [8.056, 3.14, 16.064], [9.764, 0.618, 13.507], [4.183, 9.732, 8.397], [4.095, 1.752, 15.995], [0.881, 2.665, 6.265], [4.234, 6.1, 6.342], [9.27, 8.817, 10.168], [6.766, 8.173, 16.763], [4.625, 9.876, 10.982], [2.768, 6.227, 10.236], [3.01, 3.944, 6.872], [10.464, 6.344, 7.021], [6.355, 4.455, 5.657], [4.367, 0.51, 7.435], [10.104, 4.831, 12.477], [0.357, 0.507, 9.789], [6.4, 6.552, 9.388], [2.219, 2.569, 7.184], [7.271, 3.165, 6.072], [0.342, 2.074, 9.429], [5.805, 8.034, 9.255], [9.401, 7.14, 6.015], [5.075, 1.674, 8.337], [-0.16, 10.153, 20.188], [8.685, 10.278, 23.741], [4.844, 10.322, 17.968], [1.465, 10.158, 18.325], [5.185, 8.815, 22.348], [8.773, 6.057, 20.022], [1.685, 1.038, 22.161], [1.686, 3.563, 22.35], [6.936, 1.072, 24.117], [7.045, 8.646, 18.673], [-0.042, 7.513, 20.514], [1.703, 7.538, 18.46], [6.934, 7.696, 22.638], [3.434, 6.322, 24.109], [5.124, 7.812, 18.809], [3.49, 3.569, 18.674], [1.686, 10.28, 23.742], [3.436, 9.13, 24.169], [8.683, 1.032, 22.158], [5.028, 0.745, 20.078], [6.892, 2.199, 20.535], [5.298, 4.734, 18.577], [1.973, 2.236, 18.562], [6.972, 7.429, 20.432], [6.919, 3.564, 19.035], [3.436, 1.072, 24.113], [1.686, 8.813, 22.35], [3.37, 10.107, 19.983], [5.186, 6.289, 22.156], [1.675, 6.263, 20.094], [3.435, 2.447, 22.642], [8.685, 3.558, 22.353], [5.185, 5.032, 23.738], [6.932, 3.882, 24.168], [3.434, 7.699, 22.639], [8.455, 1.143, 16.528], [6.934, 9.13, 24.164], [3.417, 8.826, 18.214], [3.567, 2.193, 20.508], [-0.063, 3.879, 24.168], [7.061, 4.92, 20.446], [5.186, 10.281, 23.741], [8.687, 8.809, 22.35], [-0.067, 6.32, 24.118], [8.693, 0.894, 20.004], [3.418, 7.392, 20.562], [8.689, 6.282, 22.157], [1.602, 0.954, 20.02], [1.68, 6.287, 22.159], [3.436, 3.882, 24.167], [0.094, 8.84, 16.602], [-0.118, 8.754, 18.744], [-0.065, 7.693, 22.643], [2.811, 9.501, 16.314], [5.133, 6.225, 20.06], [8.676, 10.115, 18.171], [-0.064, 9.129, 24.169], [6.935, 6.323, 24.109], [5.277, 2.185, 18.354], [1.685, 5.031, 23.741], [6.934, 2.445, 22.643], [8.246, 4.93, 18.18], [2.607, 4.551, 17.231], [-0.064, 2.444, 22.642], [5.185, 3.564, 22.347], [8.758, 7.519, 18.603], [6.352, 5.716, 15.762], [-0.111, 2.126, 20.481], [5.188, 1.038, 22.16], [8.685, 5.03, 23.741], [-0.067, 1.07, 24.113], [8.402, 2.161, 18.422], [7.711, 6.412, 13.304], [4.228, 7.295, 16.408], [0.052, 5.112, 19.692], [1.726, 6.882, 15.763], [9.277, 5.646, 15.459], [4.816, 9.993, 14.053], [1.143, 10.254, 16.482], [7.967, 4.937, 16.324], [6.814, 10.228, 19.978], [0.173, 3.625, 17.539], [2.648, 8.566, 13.566], [3.696, 1.589, 10.938], [4.103, 4.232, 15.1], [1.99, 5.271, 13.602], [0.018, 1.239, 16.347], [5.486, 4.821, 13.046], [3.224, 4.947, 20.056], [5.934, 7.82, 14.33]]}, "run_times": ["melt and quench of 2 cells with the learned potential PET-MAD, 64 runs (162 atoms): 2,388 to 5,431 s each on 4 vCPUs (AMD EPYC, Intel Xeon).", "r²SCAN relaxation, 127 runs (162 atoms): 102 to 823 s each on 16 vCPUs (AMD EPYC, Intel Xeon).", "HSE06 single point, 4 runs (162 atoms): 502 to 1,070 s each on 16 vCPUs (AMD EPYC, Intel Xeon)."]}